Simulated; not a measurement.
{"formula": "Co4B2S6O25", "space_group": "P-1", "property": "band gap", "method": {"name": "HSE06, without phonons or spin–orbit coupling", "program": "dft", "known_error": "In our tests on 44 magnetic insulators of 3d metals, HSE06 missed the measured gap, mostly an edge of absorption, by 0.7 eV on average, and was usually too wide."}, "notes": ["The least direct gap is taken within one spin.", "Excitations within a partly filled d shell can absorb light far below this gap.", "Coordinates of k are in the reciprocal axes of the conventional cell.", "The remaining notes are on the crystal's structure and ground state.", "The crystal's structure is within 0.1 Å of space group P-3.", "r²SCAN+U can choose the wrong magnetic order, or give one to a crystal that really has none.", "With a U, an order of the d orbitals can distort a crystal far more than it really does."], "values": {"band_gap_eV": 4.81, "gap_type": "between opposite spins", "valence_top_at": "zone-boundary point k = (0.5, 0, 0)", "conduction_bottom_at": "zone-boundary point k = (0.5, 0, 0.5)", "least_direct_gap_eV": 4.92, "least_direct_gap_at": "zone-boundary point k = (0.5, 0, 0.5)", "sizes_of_the_largest_moments_within_atomic_spheres_μB": {"Co": 2.65}}, "structure": {"cell": {"a": 7.583, "b": 7.963, "c": 8.014, "alpha": 60.22, "beta": 89.96, "gamma": 89.93}, "sites": [["Co", "2i", 0.0493, 0.6663, 0.6654], ["Co", "2i", 0.4459, 0.6665, 0.6652], ["B", "2i", 0.1779, 0.9993, 0.9997], ["S", "2i", 0.2514, 0.0421, 0.3087], ["S", "2i", 0.2514, 0.3081, 0.6486], ["S", "2i", 0.2511, 0.6458, 0.0411], ["O", "1a", 0, 0, 0], ["O", "2i", 0.0902, 0.5785, 0.1552], ["O", "2i", 0.0911, 0.1577, 0.2618], ["O", "2i", 0.0908, 0.2601, 0.5814], ["O", "2i", 0.2478, 0.5142, 0.6015], ["O", "2i", 0.248, 0.6001, 0.882], ["O", "2i", 0.2478, 0.8813, 0.5123], ["O", "2i", 0.2591, 0.1927, 0.8658], ["O", "2i", 0.2586, 0.8645, 0.9404], ["O", "2i", 0.2596, 0.9405, 0.1917], ["O", "2i", 0.4114, 0.155, 0.2712], ["O", "2i", 0.4123, 0.2693, 0.575], ["O", "2i", 0.4117, 0.5718, 0.1532]], "relaxed_in": "r²SCAN+U (U = 2.3 eV on Co)", "starting_structure": "a calculated one from the Open Quantum Materials Database"}, "ground_state": {"method": "r²SCAN+U", "program": "dft", "energy_above_hull_meV_per_atom": 0, "band_gap_eV": 3.64, "magnetic_order": "ferrimagnetic"}, "notes_on_the_results": {"notes": ["The valence top is in the spin of the positive moments, and the conduction bottom in the other.", "The remaining notes are on the crystal's structure and ground state.", "The crystal's relaxation began in space group P-3 with 37 atoms in the primitive cell, and didn't keep that symmetry.", "Its opposed Co moments are equal, as in an antiferromagnet, and it counts as ferrimagnetic only because no symmetry relates their sites."]}, "run_times": {"this_property": ["HSE06 single point with band energies (37 atoms, 3×3×3 k-mesh, bands at 9 k-points, spin-polarised): 3.9 min on 16 vCPUs (AMD EPYC)."]}}